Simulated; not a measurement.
{"formula": "KNaNdTaO5", "space_group": "P4/nmm", "property": "point defect", "of": {"defect": "Na on K's site"}, "method": {"name": "HSE06 supercell at one k-point, with the atoms held where r²SCAN left them after a search in PBEsol, and corrected for its size", "program": "VASP 6.6.1, with our DFT code for the band gap and the permittivities, and pydefect 0.10.1 for the correction", "known_error": "This sort of defect wasn't checked systematically, but donors' levels deeper than 0.1 eV were 0.3 eV from measured ones on average, and anion vacancies' 0.5 eV; it binds localised holes less deeply than our study in r²SCAN, by up to 2 eV in the widest gaps."}, "notes": ["Charges from +2 to −2 were calculated, in a supercell of 72 atoms whose images lie 11.5 Å apart. There, at one mean-value k-point, away from Γ, VASP relaxed 19 defect structures with PBEsol, and then, with r²SCAN, the best at each charge that the defect held. A relaxation stops, often at its first step in the second functional, once it is predicted to gain under 4 meV more in the first or 8 meV in the second, and that gain is counted. One that runs out of steps may have up to 50 meV left. The size correction (after Kumagai and Oba) uses a static permittivity of 11.9 to 12.9 by axis.", "An electron that might trap itself beside it wasn't sought.", "The remaining notes are on the crystal's structure and ground state.", "Nd is calculated as trivalent, with its 4f electrons held in the core, so their moment and levels are left out. Its PAW file is pslibrary's, regenerated with an added f projector that was set by agreement with VASP.", "The gap in r²SCAN is usually too narrow, but the 4f levels that are left out, above all Pr's and Tb's, can really lie inside a wide gap, and make the real one narrower still.", "The ground state's values with spin–orbit coupling are our DFT code's without it, plus the changes that VASP finds in r²SCAN, since our DFT code can't add it with our PAW files that hold 4f electrons in the core."], "caution": "Some of these results are doubtful; see the notes after them.", "values": {"stable_charges": null, "transition_levels": null}, "structure": {"origin_choice": 2, "cell": {"a": 5.742, "c": 8.246}, "sites": [["K", "2a", 0.75, 0.25, 0], ["Na", "2c", 0.25, 0.25, 0.2409], ["Nd", "2b", 0.75, 0.25, 0.5], ["Ta", "2c", 0.25, 0.25, 0.7431], ["O", "2c", 0.25, 0.25, 0.9664], ["O", "8j", 0.0201, 0.0201, 0.6726]], "relaxed_in": "r²SCAN", "starting_structure": "a calculated one from the Materials Project"}, "ground_state": {"method": "r²SCAN", "program": "our DFT code", "energy_above_hull_meV_per_atom": 0, "magnetic_order_without_4f_moments": "none"}, "notes_on_the_results": {"notes": ["VASP then ran HSE06 on three of the defect's structures and on the perfect cell, with the atoms held. Those are the states that were stable in r²SCAN or might become so, and the hybrid hasn't tested any other charge. The valence-band top is the perfect cell's highest level, moved by r²SCAN's step from its k-point to the true top, and the gap of 5.0 eV is HSE06's by our DFT code. These values leave out spin–orbit coupling, which hardly changes the ground state's gap. The 4f electrons of Nd are held in the core, so any band edge, level or trapping that they would bring is left out.", "Its levels in HSE06 aren't settled, since the study in r²SCAN, with self-interaction taken out, traps a hole on it, and the hybrid binds it less than that study does, and by under 0.6 eV if at all, on a structure from that study.", "Counting from the valence-band top, the study from r²SCAN's energies, in the same gap, has (+1/0) at 0.99 eV. That study's energy at a charge of +1 isn't plain r²SCAN's, whose self-interaction tends to spread a carrier. The trapped hole's energy is taken from its orbital, as calculated in the same structure without that carrier.", "These further numbers aren't settled. By HSE06's own states, at +2, +1 and 0, the metastable (+1/0) lies 0.57 eV above the valence-band top, and (+2/0) lies 0.60 eV above the valence-band top."]}, "run_times": {"this_property": ["Our DFT code, r²SCAN single point (18 atoms, 36 k-points): 5 s on 4 vCPUs (AMD EPYC).", "Our DFT code, HSE06 single point (18 atoms, 32 k-points): 19 s on 16 vCPUs (AMD EPYC).", "Our DFT code, r²SCAN single point with band energies (18 atoms, 64 k-points, bands at 4 k-points): 15 s on 4 vCPUs (Intel Xeon).", "Our DFT code, r²SCAN DFPT Γ-point phonons, permittivity and Born charges with their ground state (18 atoms, 36 k-points): 2.6 min on 16 vCPUs (AMD EPYC).", "pydefect, finite-size charge corrections, 25 runs: 2 to 5 s each on 4 vCPUs, summing to 69 s.", "Its runs, timed or not, include those on the perfect crystal, and the semilocal search for the defect's structures."]}}